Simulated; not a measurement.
{"formula": "Sc5Rh6Zn", "space_group": "Immm", "property": "optical response and colour of a metal", "method": {"name": "r²SCAN", "program": "dft", "known_error": "In our tests on 21 metals, its reflectance near 633 nm missed the measured one by 4 percentage points in the median, but by 19 to 28 in copper, TiN and AuAl₂, and in an earlier test by 38 in VN."}, "notes": ["The spectrum is that of independent particles, without local fields or spin–orbit coupling. The free electrons' damping isn't calculated, but taken as 0.1 eV. The transitions between bands are smeared by 0.1 eV, and their lifetimes, which would smooth peaks and dips, are left out.", "A reflectance is a flat surface's at normal incidence, and the colour is that of its mirror reflection in daylight. They and ε are means over polarisations. The film is free-standing and has that mean ε, and the sunlight is AM1.5G. The sphere is far smaller than the wavelength, and a value for a range is a mean over photon energy. The dip is the lowest clear local minimum from 390 to 750 nm, and its place is only rough.", "The lowest plasmon is taken as the first energy at which ε₁ rises through zero with an ε₂ under 2, or under 5 if that zero is sharp. The strongest peak of energy loss can lie far higher. Over 8 eV ε₁ often grazes zero, so the plasmon can be many eV wide, and another zero could have counted. Its energy hasn't been tested against measurement."], "structure": {"cell": {"a": 4.474, "b": 6.371, "c": 13.4}, "sites": [["Sc", "2a", 0, 0, 0], ["Sc", "4i", 0, 0, 0.3431], ["Sc", "4j", 0.5, 0, 0.1699], ["Rh", "4h", 0, 0.2541, 0.5], ["Rh", "8l", 0, 0.2499, 0.166], ["Zn", "2d", 0.5, 0, 0.5]], "relaxed_in": "r²SCAN", "starting_structure": "a calculated one from the Alexandria database"}, "values": {"unscreened_plasma_energy_of_free_electrons_eV": 4.07, "least_unscreened_plasma_energy_over_polarisations_eV": 3.74, "polarisation_of_plasmon_and_onset": "along b", "lowest_plasmon_eV": 11.71, "interband_onset_eV": null, "reflectance_percent": {"450 nm": 34, "550 nm": 45, "633 nm": 57, "650 nm": 59}, "permittivity_at_633_nm": {"ε1": -5.6, "ε2": 13}, "dip_in_reflectance": {"wavelength_nm": 420, "reflectance_percent": 33}, "interband_ε2": {"0.5 eV": 74, "0.75 eV": 53, "1 eV": 49, "1.25 eV": 35, "1.5 eV": 22, "2 eV": 12, "3 eV": 8.4, "5 eV": 15}, "plasmonic_quality_−ε1/ε2_at_633_nm": 0.44, "colour_CIELAB": {"L*": 74, "a*": 5, "b*": 14, "C*": 15}, "sunlight_absorbed_by_an_opaque_piece_percent": 41, "daylight_through_a_10_nm_film_percent": 39, "width_of_hyperbolic_range_eV": 0.0, "absorption_of_a_small_sphere_in_water_um2_per_um3": {"400 to 700 nm": 21, "700 to 1350 nm": 4.9}, "mean_interband_ε2_from_800_to_2500_nm": 44}, "ground_state": {"method": "r²SCAN", "program": "dft", "energy_above_hull_meV_per_atom": 5, "magnetic_order": "none"}, "notes_on_the_results": {"notes": ["The free electrons' plasma energy is 4.07 eV (4.0 along a, 4.4 along b and 3.7 along c). The plasmon is given for light polarised along b, where the crystal conducts best. That polarisation's ε₁ first rises through zero at 0.81 eV, but with an ε₂ of 46 that is too damped to count as a plasmon. The lowest zero that is sharp, or has little loss, is the plasmon at 11.71 eV.", "Up to 8 eV, the mean ε₂ of the transitions between bands has a local peak of 20 at 4.5 eV. For light polarised along b, the ε₂ of the transitions between bands is already over 1 at 0.3 eV, the lowest energy that is looked at, so no onset is given. A clear window, in which it stays under 1 just above the plasmon, is looked for only where the plasmon lies under 5 eV.", "Between 0.5 and 5 eV, a small sphere of it in water absorbs with its most prominent peak at 2.48 eV, where its cross-section for each volume is 24 μm² per μm³ and ε is 0.27 + 9.0i for the polarisation that absorbs most. By 5 eV that cross-section has risen further, to 34. The sphere's plasmon needs ε₁ near −3.5 and a small ε₂.", "From 2.26 eV to 2.46 eV, ε₁ is negative for one polarisation and positive for another, and that is the widest of several such stretches. But to count as hyperbolic it has to be larger in size than ε₂ in both, and no such range is 0.05 eV wide. Within that stretch it comes nearest at 2.36 eV, where ε is 0.93 + 9.2i along a, −1.1 + 10i along b and −0.80 + 9.7i along c."]}, "run_times": {"this_property": ["r²SCAN single point with independent-particle optics (12 atoms, 320 k-points, 160-point k-mesh for the optics, 200 bands, k·p interpolation between the k-points): 3.0 min on 4 vCPUs (AMD EPYC)."]}}